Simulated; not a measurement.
{"series": "dissociative adsorption, as the face changes (reaction: Al(CH₃)₃(g) → Al(CH₃)₂* + CH₃*; crystal: 4H-SiC; cover of the other sites: H; site: an atom of a step's edge and the lower terrace's nearest)", "what_changes": "the face", "about": "These values are gathered from the members' own records, and the series may have further members that aren't given here. A pair of members is compared in the methods that have both. The methods disagree on it if two put it in opposite orders, each by more than any stated margin, and it's otherwise too close to tell if one is within that margin. Signs are counted likewise. A percentage is null where the mean size is within the margin. Agreement between methods doesn't show that they're right.", "quantities": [{"quantity": "the adsorption energy, in eV", "methods_and_checks": ["Plane-wave PAW DFT on slabs in the DFT code, with no zero-point terms. A learned potential proposed the structures, r²SCAN+rVV10 converged them, and any other method is a single point on those. This sort of step missed our check against measurements. Against 3 measured activation energies of hydrides' and HCl's sticking on Si(001) and Ge(001), with zero-point terms added and the lowest of our mechanisms for each, r²SCAN+rVV10 was off by 0.33 eV on average (98% of their mean size), and too low in each. On the same structures the error was 0.26 eV (77%) in HSE06-D3(BJ), 0.21 eV (62%) in rev-vdW-DF2, 0.19 eV (57%) in RPBE. An apparent activation energy of sticking is only a rough measure of the saddle's energy from the gas. RPBE has no dispersion term, so can put a state that dispersion binds, as it does a large adsorbed molecule, far too high. The methods' agreement is therefore also counted without it."], "members": [{"member": "(000-1) with bilayer steps, at an atom of a step's edge and the lower terrace's nearest (bare Si and bare C)", "note": "Its own record lists a doubt. In its lowest product a fragment is also bonded to a further atom of the surface, and other members may have missed such a form. Its reaction energy is for the product in which Al(CH₃)₂ goes to the C atom and CH₃ to the Si atom, and its other values are for a path on which Al(CH₃)₂ goes to the Si atom and CH₃ to the C atom.", "r²SCAN+rVV10": -0.78, "HSE06-D3(BJ)": -0.96, "rev-vdW-DF2": -0.66, "RPBE": 0.17}, {"member": "(0001) with bilayer steps, at an atom of a step's edge and the lower terrace's nearest (bare C and bare Si)", "note": "Its own record lists a doubt.", "r²SCAN+rVV10": -0.45, "HSE06-D3(BJ)": -0.57, "rev-vdW-DF2": -0.45, "RPBE": 0.21}], "agreement": {"margin": 0.03, "all methods but RPBE": {"on_each_member's_sign": {"agree": 2, "disagree": 0}, "on_each_pair's_order": {"agree": 1, "disagree": 0}}, "all methods": {"on_each_member's_sign": {"agree": 0, "disagree": 2}, "on_each_pair's_order": {"agree": 1, "disagree": 0}}, "HSE06-D3(BJ) against r²SCAN+rVV10": {"on_each_member's_sign": {"agree": 2, "disagree": 0}, "on_each_pair's_order": {"agree": 1, "disagree": 0}, "mean_difference": -0.15, "mean_absolute_difference_as_percent_of_the_mean_size": 24.4, "mean_absolute_difference_in_changes_between_members_as_percent_of_their_mean_size": 18.2}, "rev-vdW-DF2 against r²SCAN+rVV10": {"on_each_member's_sign": {"agree": 2, "disagree": 0}, "on_each_pair's_order": {"agree": 1, "disagree": 0}, "mean_difference": 0.06, "mean_absolute_difference_as_percent_of_the_mean_size": 9.8, "mean_absolute_difference_in_changes_between_members_as_percent_of_their_mean_size": 36.4}, "RPBE against r²SCAN+rVV10": {"on_each_member's_sign": {"agree": 0, "disagree": 2}, "on_each_pair's_order": {"agree": 1, "disagree": 0}, "mean_difference": 0.805, "mean_absolute_difference_as_percent_of_the_mean_size": 130.9, "mean_absolute_difference_in_changes_between_members_as_percent_of_their_mean_size": 87.9}}}, {"quantity": "the reaction energy, in eV", "methods_and_checks": ["Plane-wave PAW DFT on slabs in the DFT code, with no zero-point terms. A learned potential proposed the structures, r²SCAN+rVV10 converged them, and any other method is a single point on those. This sort of step missed our check against measurements. Against 3 measured activation energies of hydrides' and HCl's sticking on Si(001) and Ge(001), with zero-point terms added and the lowest of our mechanisms for each, r²SCAN+rVV10 was off by 0.33 eV on average (98% of their mean size), and too low in each. On the same structures the error was 0.26 eV (77%) in HSE06-D3(BJ), 0.21 eV (62%) in rev-vdW-DF2, 0.19 eV (57%) in RPBE. An apparent activation energy of sticking is only a rough measure of the saddle's energy from the gas. RPBE has no dispersion term, so can put a state that dispersion binds, as it does a large adsorbed molecule, far too high. The methods' agreement is therefore also counted without it."], "members": [{"member": "(000-1) with bilayer steps, at an atom of a step's edge and the lower terrace's nearest (bare Si and bare C)", "note": "Its own record lists a doubt. In its lowest product a fragment is also bonded to a further atom of the surface, and other members may have missed such a form. Its reaction energy is for the product in which Al(CH₃)₂ goes to the C atom and CH₃ to the Si atom, and its other values are for a path on which Al(CH₃)₂ goes to the Si atom and CH₃ to the C atom.", "r²SCAN+rVV10": -3.26, "HSE06-D3(BJ)": -3.72, "rev-vdW-DF2": -3.13, "RPBE": -1.7}, {"member": "(0001) with bilayer steps, at an atom of a step's edge and the lower terrace's nearest (bare C and bare Si)", "note": "Its own record lists a doubt.", "r²SCAN+rVV10": -3.72, "HSE06-D3(BJ)": -4.16, "rev-vdW-DF2": -3.59, "RPBE": -2.23}], "agreement": {"margin": 0.03, "all methods but RPBE": {"on_each_member's_sign": {"agree": 2, "disagree": 0}, "on_each_pair's_order": {"agree": 1, "disagree": 0}}, "all methods": {"on_each_member's_sign": {"agree": 2, "disagree": 0}, "on_each_pair's_order": {"agree": 1, "disagree": 0}}, "HSE06-D3(BJ) against r²SCAN+rVV10": {"on_each_member's_sign": {"agree": 2, "disagree": 0}, "on_each_pair's_order": {"agree": 1, "disagree": 0}, "mean_difference": -0.45, "mean_absolute_difference_as_percent_of_the_mean_size": 12.9, "mean_absolute_difference_in_changes_between_members_as_percent_of_their_mean_size": 4.3}, "rev-vdW-DF2 against r²SCAN+rVV10": {"on_each_member's_sign": {"agree": 2, "disagree": 0}, "on_each_pair's_order": {"agree": 1, "disagree": 0}, "mean_difference": 0.13, "mean_absolute_difference_as_percent_of_the_mean_size": 3.7, "mean_absolute_difference_in_changes_between_members_as_percent_of_their_mean_size": 0.0}, "RPBE against r²SCAN+rVV10": {"on_each_member's_sign": {"agree": 2, "disagree": 0}, "on_each_pair's_order": {"agree": 1, "disagree": 0}, "mean_difference": 1.52, "mean_absolute_difference_as_percent_of_the_mean_size": 43.7, "mean_absolute_difference_in_changes_between_members_as_percent_of_their_mean_size": 15.2}}}]}